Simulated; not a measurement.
{"formula": "MgNiCuGa", "space_group": "F-43m", "property": "relaxed structure and formation energy", "method": {"name": "r²SCAN", "program": "dft", "known_error": "On alloys and other crystals with few anions or none in our tests, it missed measured formation enthalpies by 0.05 eV per atom and volumes by 1.5% on average. Its competing phases and elements may have used any of our builds. Put on one zero, their energies agreed within 0.13 meV per atom in nine of ten, but about one magnetic run in fifty ended in another state."}, "notes": ["A learned potential took the relaxation's first steps, and DFT finished it. No distortion of lower symmetry was looked for, except any that an order of spins or orbitals brings, so the crystal may be unstable against one.", "The hull is built from a list of measured and predicted phases of these elements, in the same method. Most of those were relaxed by a learned potential and then loosely by DFT, which in a few left the potential's cell as it was.", "In our tests the cohesive energies of 22 transition metals missed by 0.4 eV per atom on average, and a compound carries its elements' errors in proportion.", "The states at the Fermi level are averaged over about 0.1 eV.", "Our list of phases has no other structure of this formula, so none was compared."], "values": {"formation_energy_eV_per_atom": -0.218, "energy_above_hull_meV_per_atom": 84, "cohesive_energy_eV_per_atom": 3.49, "band_gap_eV": 0.0, "states_at_fermi_level_per_eV_per_atom": 0.36, "unenhanced_sommerfeld_coefficient_mJ_per_K2_per_mol_of_atoms": 0.85, "density_g_per_cm3": 6.86, "volume_Å3_per_atom": 13.09, "magnetic_order": "none", "dimensions_of_bonding": 3, "is_polar": false, "nearest_neighbours_Å": {"Mg–Cu": 2.57, "Mg–Ni": 2.57, "Ni–Ga": 2.57}, "neighbours": {"Mg": "4 Ni at 2.57 Å, 4 Cu at 2.57 Å and 6 Ga at 2.97 Å", "Ni": "4 Mg at 2.57 Å, 4 Ga at 2.57 Å and 6 Cu at 2.97 Å", "Cu": "4 Mg at 2.57 Å, 4 Ga at 2.57 Å and 6 Ni at 2.97 Å", "Ga": "4 Ni at 2.57 Å, 4 Cu at 2.57 Å and 6 Mg at 2.97 Å"}, "lowest_mixture_of_other_formulas": [{"formula": "Mg2Cu3Ga", "space_group": "P6_3/mmc", "share_of_atoms": 0.5, "formation_energy_eV_per_atom": -0.238, "structure_is_from": "Alexandria"}, {"formula": "Ni13Ga9", "space_group": "C2/m", "share_of_atoms": 0.25, "formation_energy_eV_per_atom": -0.376, "structure_is_from": "the Materials Project"}, {"formula": "Mg4Ni5Ga3", "space_group": "Amm2", "share_of_atoms": 0.227, "formation_energy_eV_per_atom": -0.355, "structure_is_from": "our own calculations"}, {"formula": "MgNiGa", "space_group": "Cmcm", "share_of_atoms": 0.023, "formation_energy_eV_per_atom": -0.383, "structure_is_from": "our own calculations"}], "energy_above_that_mixture_meV_per_atom": 84}, "structure": {"cell": {"a": 5.939}, "sites": [["Mg", "4a", 0, 0, 0], ["Ni", "4c", 0.25, 0.25, 0.25], ["Cu", "4d", 0.75, 0.75, 0.75], ["Ga", "4b", 0.5, 0.5, 0.5]], "relaxed_in": "r²SCAN", "before_relaxation": {"source": "a calculated one from the Open Quantum Materials Database", "space_group": "F-43m", "cell": {"a": 5.996}, "sites": [["Mg", "4a", 0, 0, 0], ["Ni", "4c", 0.25, 0.25, 0.25], ["Cu", "4d", 0.75, 0.75, 0.75], ["Ga", "4b", 0.5, 0.5, 0.5]]}}, "notes_on_the_results": {"notes": ["The formation energy is relative to hcp Mg, ferromagnetic fcc Ni, fcc Cu and α-Ga.", "No lower state came from starting with parallel or opposed spins."]}, "run_times": {"relaxation_and_ground_state": ["The learned potential PET-OMat, first guess at the structure, which DFT may not use (4 atoms): 11 s on 4 vCPUs (AMD EPYC).", "r²SCAN single point, 8 runs: from 5 s (4 atoms, 9×9×9 k-mesh, light settings) to 23 s (8 atoms, 432 k-points, spin-polarised, light settings) on 4 vCPUs (AMD EPYC), summing to 73 s.", "r²SCAN relaxation, 2 runs (4 atoms): 9 s (9×9×9 k-mesh, 5 steps) and 17 s (16×16×16 k-mesh, 4 steps) on 4 vCPUs (AMD EPYC).", "r²SCAN single point with band energies (4 atoms, 1,024 k-points, bands at 145 k-points): 10 s on 4 vCPUs (AMD EPYC).", "Together these used 8.0 vCPU-minutes."]}}